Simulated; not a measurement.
{"formula": "Ho3(SeO3)4F", "space_group": "P6_3mc", "property": "lattice thermal conductivity", "of": {"temperature_K": 600}, "method": {"name": "the phonons' Boltzmann equation by relaxation times, with three-phonon and isotope scattering, and wave-like tunnelling between branches, on forces from r²SCAN", "program": "Our DFT code and phono3py 4.13, with our own scripts for the force constants", "known_error": "In our tests near 300 K, some in PBEsol, crystals that were too anharmonic for this method or had imaginary modes came out at 0.3 to 4 times the measured value."}, "notes": ["The crystal is taken as perfectly ordered, and any mixing of its elements on one kind of site, as in a solid solution, would usually lower the conductivity, and greatly if their masses differ widely.", "Our tests of these vibrations against measurement had no crystal with a partly filled 4f shell in the core.", "The remaining notes are on the crystal's structure and ground state.", "Ho is calculated as trivalent, with its 4f electrons held in the core, so their moment and levels are left out. Its PAW file is pslibrary's, regenerated with an added f projector that was set by agreement with VASP.", "The gap in r²SCAN is usually too narrow, but the 4f levels that are left out, above all Pr's and Tb's, can really lie inside a wide gap, and make the real one narrower still."], "caution": "Some of these results are doubtful; see the notes after them.", "structure": {"cell": {"a": 10.316, "c": 6.732}, "sites": [["Ho", "6c", 0.4616, 0.5384, 0], ["Se", "2b", "1/3", "2/3", 0.4367], ["Se", "6c", 0.1551, 0.8449, 0.7702], ["O", "6c", 0.1843, 0.8157, 0.0103], ["O", "6c", 0.4188, 0.5812, 0.3223], ["O", "12d", 0.0809, 0.4163, 0.6967], ["F", "2b", "1/3", "2/3", 0.9509]], "relaxed_in": "r²SCAN", "starting_structure": "a calculated one from the Materials Project"}, "values": {"conductivity_W_per_m_K": null}, "ground_state": {"method": "r²SCAN", "program": "our DFT code", "energy_above_hull_meV_per_atom": 0, "magnetic_order_without_4f_moments": "none"}, "notes_on_the_results": {"notes": ["The conductivity isn't settled, since the fitted force constants give imaginary phonons, among them one of 6i cm⁻¹ at Γ, moving the atoms mostly perpendicular to c, with 41% of its kinetic energy on Ho, 35% on Se (35% on Se2) and 23% on O (15% on O3), which may be the fit's error or a real instability.", "With the imaginary modes simply left out, phono3py gives 1.1 W/(m K) at 600 K, as a mean over directions, with principal values from 0.95 to 1.3. That is by relaxation times and tunnelling, and without four-phonon scattering. It may be far off, and counts as no value. In our test in DFT, five real crystals with modes of up to 110i cm⁻¹ came out at 0.3 to 1.9 times their measured conductivities.", "The 4f levels that are held in the core, which scatter phonons in a real crystal, are left out. An element's sites are numbered in the order in which the structure lists them.", "Its harmonic spectrum, by frozen waves, leaves it unsettled whether any mode is imaginary. The lowest came out at 6i cm⁻¹ at Γ."]}, "run_times": {"this_property": ["Drawing of randomly displaced supercells: 3 s on 4 vCPUs (AMD EPYC).", "Our DFT code, r²SCAN single point, 40 runs: from 15 s (120 atoms, 2 k-points) to 51 s (200 atoms, 2 k-points) on 16 vCPUs (AMD EPYC), summing to 18 min.", "Our DFT code, r²SCAN DFPT permittivity and Born charges with their ground state (40 atoms, 36 k-points): 7.4 min on 16 vCPUs (AMD EPYC).", "phono3py, harmonic phonons, after a fit of force constants to given forces (40 atoms, 175 q-points): 4.2 min on 16 vCPUs (AMD EPYC).", "phono3py, phonon Boltzmann transport by relaxation times with three-phonon scattering, after a fit of force constants to given forces (40 atoms, 175 q-points): 6.2 min on 16 vCPUs (AMD EPYC).", "Together these used 9.5 vCPU-hours."]}}